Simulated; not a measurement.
{"title": "Ligand exchange on a hydrogen-ended face, on Si₀.₅Ge₀.₅(100)-(2×1), with one H on each dimer atom: MgCp₂ binds at Si–H and loses Cp as CpH", "sort": "ligand exchange on a hydrogen-ended face", "process": "Steps of this sort occur in a precursor's half-cycle of atomic layer deposition. These molecules and this surface are one of many combinations that were calculated for comparison, and need not be a working process.", "equation": "Si–H* + MgCp₂ → Si–Mg(C₅H₅)* + CpH", "notation": "A star marks what is bound to the surface. Cp is cyclopentadienyl.", "surface": "Si₀.₅Ge₀.₅(100)-(2×1), with one H on each dimer atom", "molecules": ["MgCp₂, bis(cyclopentadienyl)magnesium", "CpH, cyclopentadiene"], "series": [{"series": "on several surfaces: MgCp₂ binds at X–H and loses Cp as CpH", "what_changes": "the surface", "here": "Si₀.₅Ge₀.₅(100)-(2×1), with one H on each dimer atom"}], "method": {"slab": "The slab was cut from the bulk crystal, with 7 atomic layers and an H-capped back. The lowest 2 layers and their H are held. The cell has r²SCAN+rVV10's own lattice constants. The alloy is one random arrangement, with each layer half Ge and every dimer Si–Ge, whereas Ge gathers at a real face. For this record DFT relaxed all but the 32 held atoms of the slab's 80 (Ge₂₈Si₂₈H₂₄), in a periodic cell of 11.07 by 11.07 Å at 90° (1.22 nm²) that is 30 Å high.", "dft": "Plane-wave PAW DFT in our DFT code, with a cutoff of 510 eV (around which the plane waves fade out), a 2×2 mesh of k-points shifted from Γ by 0.5 and 0.5 of a step, Gaussian smearing of 0.01 eV and a dipole correction. Each gas is one molecule in a box, at the same cutoff. Structures were converged on r²SCAN+rVV10's own forces, to 0.03 eV/Å unless a doubt says otherwise, by our optimiser, in which a learned potential only chooses the next point. Each energy is then a single point with a search for lower electronic states, magnetic ones included. The values in HSE06-D3(BJ), rev-vdW-DF2, RPBE and ωB97M-V are such single points on r²SCAN+rVV10's structures, and not those methods' own minima or saddles. RPBE has no dispersion term, so can put a state that dispersion binds, as it does a large adsorbed molecule, far too high.", "search": "Paths were searched with the potential PET-MAD (PET-MAD-S 1.6, learned from r²SCAN without spin), with D3(BJ) added. From 6 choices of reacting atoms it relaxed 224 poses with the bonds half made, tried to climb from 32 of them to saddles, and drove the bonds from 20 other starts, and found 52 paths, repeats included. The choices were of these sorts: at a SiH bonded to three Ge, with that group's own hydrogen; at a SiH bonded to two Ge and one Si, with that group's own hydrogen; at a SiH bonded to one Ge and two Si, with that group's own hydrogen. A second learned potential made 159 further searches for saddles and relaxed 200 poses of the adsorbed gas. 10 of the lowest paths were then tried in DFT. The record gives one that runs downhill from the gas if there is one, and otherwise the lowest, preferring those without side reactions. Each saddle has a negative curvature in DFT, and was followed down on both sides. A lower path, or another reaction altogether, may exist. Any barrier between the gas and the path's start wasn't searched for in DFT.", "zero_point_terms": "They are harmonic, from the vibrations of 17 atoms at and around the reacting bonds, with all the others held. Each is for r²SCAN+rVV10's own states, and needn't suit a method whose value is between others. None is given for a value whose free molecule isn't wholly among those atoms.", "warnings": "The optimiser's points go through the program's interface for dynamics, which can warn of a trajectory's energy whenever the search jumps to an unrelated structure. A real change of electronic state at a given structure shows against its single point, and is then listed as a doubt."}, "known_errors": ["This sort of step hasn't been checked against measurements. Where 17 of our saddles' energies from the gas were set against experiments, mostly for small molecules on silicon and metals, r²SCAN+rVV10 was off by 0.38 eV on average (70% of their mean size), and too low in 16. On the same structures the error was 0.30 eV (55%) in rev-vdW-DF2, 0.28 eV (51%) in RPBE.", "In 97 random steps of this kind, searched with one potential, a second search with twice the tries found a path more than 0.1 eV lower, or one with no barrier, in 16, where barriers averaged 0.9 eV. Three slower ones hadn't ended, and neither search can find a mechanism that wasn't among its routes.", "On our structures, mostly of non-metals, VASP's single points repeated 133 of r²SCAN+rVV10's barriers to 0.008 eV on average (1% of their mean size), and 159 reaction energies to 0.012 eV (1%). A finer k-mesh moved such values by under 0.01 eV on average (under 1%), and by 0.17 eV at most.", "Energies are electronic ones, extrapolated to no smearing, with no zero-point, thermal or entropy terms and no spin–orbit coupling. They hold for this slab and coverage, and the slab's size wasn't varied for this case."], "reacting_bonds": {"site_and_mechanism": "at a SiH bonded to three Ge, with that group's own hydrogen", "bonds_to_form": ["H77–C92", "Mg81–Si53"], "bonds_to_break": ["Si53–H77"], "bonds_free_to_break_or_stay": ["Mg81–C92", "Mg81–C93", "Mg81–C94", "Mg81–C95", "Mg81–C96"]}, "outcome": "One saddle was found on the path.", "values": [{"quantity": "barrier", "definition": "The energy of the saddle less that of the path's start.", "eV": {"r²SCAN+rVV10": 1.27, "HSE06-D3(BJ)": 1.23, "rev-vdW-DF2": 1.15, "RPBE": 1.45, "ωB97M-V": 1.62}, "agreement": "The slab's 4 methods with dispersion span 0.47 eV, or 37% of r²SCAN+rVV10's value.", "zero_point_term_to_add_eV": {"r²SCAN+rVV10": -0.07}}, {"quantity": "saddle's energy from the gas", "definition": "The energy of the saddle less that of the reactants apart. It's negative where the saddle lies below the gas's level.", "eV": {"r²SCAN+rVV10": 0.79, "HSE06-D3(BJ)": 0.62, "rev-vdW-DF2": 0.71, "RPBE": 1.81, "ωB97M-V": 1.02}, "agreement": "The slab's 4 methods with dispersion agree on the sign, and span 0.40 eV, or 51% of r²SCAN+rVV10's value. RPBE, without dispersion, has the same sign as r²SCAN+rVV10."}, {"quantity": "reverse barrier", "definition": "The energy of the saddle less that of the path's end.", "eV": {"r²SCAN+rVV10": 0.49, "HSE06-D3(BJ)": 0.62, "rev-vdW-DF2": 0.52, "RPBE": 0.71, "ωB97M-V": 0.84}, "agreement": "The slab's 4 methods with dispersion span 0.35 eV, or 71% of r²SCAN+rVV10's value.", "zero_point_term_to_add_eV": {"r²SCAN+rVV10": -0.15}}, {"quantity": "largest rise", "definition": "Each method's own largest rise from one state to a later one, between the reactants and the products, among the states that it calculated. In r²SCAN+rVV10 it's from the path's start to the saddle.", "eV": {"r²SCAN+rVV10": 1.27, "HSE06-D3(BJ)": 1.23, "rev-vdW-DF2": 1.15, "RPBE": 1.81, "ωB97M-V": 1.62}, "agreement": "The slab's 4 methods with dispersion span 0.47 eV, or 37% of r²SCAN+rVV10's value.", "zero_point_term_to_add_eV": {"r²SCAN+rVV10": -0.07}}, {"quantity": "adsorption energy", "definition": "The energy of the path's start less that of the reactants apart. It's negative where the gas binds, before it reacts. Only places near the reacting sites were searched.", "eV": {"r²SCAN+rVV10": -0.48, "HSE06-D3(BJ)": -0.61, "rev-vdW-DF2": -0.44, "RPBE": 0.36, "ωB97M-V": -0.6}, "agreement": "The slab's 4 methods with dispersion agree on the sign, and span 0.17 eV, or 35% of r²SCAN+rVV10's value. RPBE, without dispersion, has the opposite sign to r²SCAN+rVV10."}, {"quantity": "reaction energy", "definition": "The energy of the products apart less that of the reactants apart. It's negative where the step releases energy. The surface after was relaxed from this path's end, and may not be in its lowest form.", "eV": {"r²SCAN+rVV10": 0.7, "HSE06-D3(BJ)": 0.44, "rev-vdW-DF2": 0.48, "RPBE": 0.57, "ωB97M-V": 0.62}, "agreement": "The slab's 4 methods with dispersion agree on the sign, and span 0.26 eV, or 37% of r²SCAN+rVV10's value. RPBE, without dispersion, has the same sign as r²SCAN+rVV10."}, {"quantity": "reaction energy before anything leaves", "definition": "The energy of the path's end less that of the reactants apart.", "eV": {"r²SCAN+rVV10": 0.3, "HSE06-D3(BJ)": 0.0, "rev-vdW-DF2": 0.18, "RPBE": 1.1, "ωB97M-V": 0.18}, "agreement": "The slab's 4 methods with dispersion span 0.30 eV, or 100% of r²SCAN+rVV10's value. RPBE, without dispersion, has the same sign as r²SCAN+rVV10."}, {"quantity": "desorption energy of what leaves", "definition": "The energy of the products apart less that of the path's end. It includes the surface's relaxation afterwards, and no barrier to it was searched for.", "eV": {"r²SCAN+rVV10": 0.4, "HSE06-D3(BJ)": 0.43, "rev-vdW-DF2": 0.3, "RPBE": -0.53, "ωB97M-V": 0.44}, "agreement": "The slab's 4 methods with dispersion agree on the sign, and span 0.14 eV, or 35% of r²SCAN+rVV10's value. RPBE, without dispersion, has the opposite sign to r²SCAN+rVV10.", "zero_point_term_to_add_eV": {"r²SCAN+rVV10": -0.04}}], "rate_constants": {"about": "log₁₀ of rates in s⁻¹ over one saddle at one site, by harmonic transition-state theory. Each takes its method's energies, and r²SCAN+rVV10's quantum vibrations of the atoms that the zero-point terms cover, with those under 50 cm⁻¹ raised to that. The spread is that of the methods with dispersion. It isn't the whole error, since tunnelling, other paths, anharmonic motion and the other atoms' entropy are left out. None is given where a barrier is too low for the theory, or from a molecule that the method binds by under 3kT. They haven't been checked against measurements, and aren't rates of growth or etching.", "tables": [{"of": "From the path's start over the saddle. The molecule can desorb instead, so this doesn't rank gases by how readily they react.", "rates": [{"celsius": 100, "log10_per_second": {"r²SCAN+rVV10": -3.6, "HSE06-D3(BJ)": -3.0, "rev-vdW-DF2": -1.9, "RPBE": null, "ωB97M-V": -8.3}, "spread_in_decades": 6.4}, {"celsius": 200, "log10_per_second": {"r²SCAN+rVV10": -0.1, "HSE06-D3(BJ)": 0.3, "rev-vdW-DF2": 1.2, "RPBE": null, "ωB97M-V": -3.8}, "spread_in_decades": 5.0}, {"celsius": 300, "log10_per_second": {"r²SCAN+rVV10": 2.2, "HSE06-D3(BJ)": 2.5, "rev-vdW-DF2": 3.3, "RPBE": null, "ωB97M-V": -0.9}, "spread_in_decades": 4.2}, {"celsius": 400, "log10_per_second": {"r²SCAN+rVV10": 3.8, "HSE06-D3(BJ)": 4.1, "rev-vdW-DF2": 4.7, "RPBE": null, "ωB97M-V": 1.2}, "spread_in_decades": 3.5}]}, {"of": "Backwards from the path's end over the saddle. The molecule can desorb instead, so this doesn't rank gases by how readily they react.", "rates": [{"celsius": 100, "log10_per_second": {"r²SCAN+rVV10": 7.7, "HSE06-D3(BJ)": 6.0, "rev-vdW-DF2": 7.3, "RPBE": null, "ωB97M-V": 3.0}, "spread_in_decades": 4.7}, {"celsius": 200, "log10_per_second": {"r²SCAN+rVV10": 8.7, "HSE06-D3(BJ)": 7.3, "rev-vdW-DF2": 8.4, "RPBE": null, "ωB97M-V": 5.0}, "spread_in_decades": 3.7}, {"celsius": 300, "log10_per_second": {"r²SCAN+rVV10": 9.4, "HSE06-D3(BJ)": 8.2, "rev-vdW-DF2": 9.1, "RPBE": null, "ωB97M-V": 6.3}, "spread_in_decades": 3.1}, {"celsius": 400, "log10_per_second": {"r²SCAN+rVV10": 9.8, "HSE06-D3(BJ)": 8.9, "rev-vdW-DF2": 9.6, "RPBE": null, "ωB97M-V": 7.3}, "spread_in_decades": 2.5}]}]}, "notes": ["A separate search over sites and conformers found no product of this equation alone that lies more than 0.05 eV below this path's."], "states": {"about": "All of these are r²SCAN+rVV10's, unless a key names another method. An atom's number is its place in the cell, and a bonded neighbour is any atom within about 1.3 times the sum of the covalent radii, which at a saddle can be a mere contact. Energies count from the surface before the step, with any arriving gas far away. An imaginary wavenumber is from DFT's curvature along a direction that the optimiser's model gave, so its size is a lower limit. Stiff vibrations are the harmonic ones above 1300 cm⁻¹, of the atoms around the reacting bonds alone. Bader's charges are left out where their basins were doubtful, and on a slab with covalent bonds between like atoms, where their signs can mislead. Löwdin's are on another scale, and are too positive by the electrons that their orbitals miss, as their mean shows. A slab's gap and edges are those of the whole thin slab at its k-points, surface states and underside included, so they aren't the material's own. Those points omit Γ, so they can overstate even the slab's gap, and serve only to compare states. Where a molecule has no bound empty level, its LUMO is a state of its box. The dipole is the whole cell's, and is positive where its positive end is on top.", "in_order": [{"state": "the surface before the step", "is": "a minimum", "lengths_Å": {"Si53–H77": 1.49}, "stiff_vibrations_per_cm": [2062, 2160], "bonded_neighbours_Å": {"Si53": "H77 1.49, Ge46 2.38, Ge45 2.39, Ge50 2.44", "H77": "Si53 1.49"}, "loewdin_charges_e": {"Si53": 0.23, "H77": -0.05, "mean of all atoms": 0.03}, "gap_eV": {"r²SCAN+rVV10": 1.68, "HSE06-D3(BJ)": 2.07}, "band_edges_from_the_vacuum_eV": {"r²SCAN+rVV10": {"highest_filled": -5.06, "lowest_empty": -3.38}, "HSE06-D3(BJ)": {"highest_filled": -5.27, "lowest_empty": -3.2}}, "dipole_e_Å": 0.01}, {"state": "the arriving gas", "is": "a molecule of MgC₁₀H₁₀", "lengths_Å": {"Mg81–C92": 2.32, "Mg81–C93": 2.32, "Mg81–C94": 2.32, "Mg81–C95": 2.32, "Mg81–C96": 2.32}, "bonded_neighbours_Å": {"Mg81": "10 C at 2.32 to 2.32", "C92": "H97 1.08, C93 1.42, C96 1.42, Mg81 2.32", "C93": "H98 1.08, C92 1.42, C94 1.42, Mg81 2.32", "C94": "H99 1.08, C95 1.42, C93 1.42, Mg81 2.32", "C95": "H100 1.08, C96 1.42, C94 1.42, Mg81 2.32", "C96": "H101 1.08, C95 1.42, C92 1.42, Mg81 2.32"}, "loewdin_charges_e": {"Mg81": 1.8, "C92": -0.3, "C93": -0.3, "C94": -0.3, "C95": -0.3, "C96": -0.3, "mean of all atoms": 0.04}, "homo_lumo_gap_eV": {"r²SCAN+rVV10": 5.27, "HSE06-D3(BJ)": 5.42}}, {"state": "the path's start", "is": "a minimum", "energy_eV": -0.48, "lengths_Å": {"H77–C92": 3.09, "Mg81–Si53": 4.54, "Si53–H77": 1.49, "Mg81–C92": 2.32, "Mg81–C93": 2.32, "Mg81–C94": 2.33, "Mg81–C95": 2.33, "Mg81–C96": 2.33}, "bonded_neighbours_Å": {"Si53": "H77 1.49, Ge46 2.39, Ge45 2.39, Ge50 2.45", "H77": "Si53 1.49", "Mg81": "10 C at 2.32 to 2.33", "C92": "H97 1.08, C96 1.42, C93 1.42, Mg81 2.32", "C93": "H98 1.08, C94 1.42, C92 1.42, Mg81 2.32", "C94": "H99 1.08, C95 1.42, C93 1.42, Mg81 2.33", "C95": "H100 1.08, C96 1.42, C94 1.42, Mg81 2.33", "C96": "H101 1.08, C95 1.42, C92 1.42, Mg81 2.33"}, "loewdin_charges_e": {"Si53": 0.22, "H77": -0.07, "Mg81": 1.79, "C92": -0.3, "C93": -0.29, "C94": -0.29, "C95": -0.29, "C96": -0.29, "mean of all atoms": 0.03}, "gap_eV": {"r²SCAN+rVV10": 1.67, "HSE06-D3(BJ)": 2.07}, "dipole_e_Å": 0.1}, {"state": "the saddle", "is": "a saddle", "energy_eV": 0.79, "lengths_Å": {"H77–C92": 1.43, "Mg81–Si53": 2.88, "Si53–H77": 1.8, "Mg81–C92": 3.02, "Mg81–C93": 2.86, "Mg81–C94": 2.4, "Mg81–C95": 2.38, "Mg81–C96": 2.82}, "angles_deg": {"Si53–H77–C92": 162, "Mg81–C92–H77": 46, "H77–Si53–Mg81": 52, "C92–Mg81–Si53": 65, "C93–Mg81–Si53": 77, "C94–Mg81–Si53": 106, "C95–Mg81–Si53": 113, "C96–Mg81–Si53": 85}, "imaginary_wavenumber_per_cm": 807, "bonded_neighbours_Å": {"Si53": "H77 1.80, Ge46 2.41, Ge45 2.44, Ge50 2.46, Mg81 2.88", "H77": "Si53 1.80", "Mg81": "C83 2.32, C82 2.33, C84 2.37, C95 2.38, C86 2.39, C94 2.40, C85 2.41, Si53 2.88", "C92": "H97 1.08, C96 1.44, C93 1.44", "C93": "H98 1.08, C94 1.38, C92 1.44", "C94": "H99 1.08, C93 1.38, C95 1.45, Mg81 2.40", "C95": "H100 1.08, C96 1.39, C94 1.45, Mg81 2.38", "C96": "H101 1.08, C95 1.39, C92 1.44"}, "loewdin_charges_e": {"Si53": -0.13, "H77": 0.07, "Mg81": 1.63, "C92": -0.22, "C93": -0.16, "C94": -0.28, "C95": -0.27, "C96": -0.17, "mean of all atoms": 0.03}, "gap_eV": {"r²SCAN+rVV10": 1.65, "HSE06-D3(BJ)": 2.04}, "dipole_e_Å": 0.2}, {"state": "the path's end", "is": "a minimum", "energy_eV": 0.3, "lengths_Å": {"H77–C92": 1.1, "Mg81–Si53": 2.63, "Si53–H77": 3.15, "Mg81–C92": 3.25, "Mg81–C93": 2.56, "Mg81–C94": 2.7, "Mg81–C95": 3.37, "Mg81–C96": 3.63}, "bonded_neighbours_Å": {"Si53": "Ge46 2.41, Ge45 2.43, Ge50 2.46, Mg81 2.63", "H77": "C92 1.10", "Mg81": "C86 2.34, C82 2.35, C85 2.35, C84 2.36, C83 2.36, C93 2.56, C94 2.70, Si53 2.63", "C92": "H77 1.10, H97 1.10, C96 1.49, C93 1.50", "C93": "H98 1.08, C94 1.36, C92 1.50, Mg81 2.56", "C94": "H99 1.08, C93 1.36, C95 1.46, Mg81 2.70", "C95": "H100 1.08, C96 1.35, C94 1.46", "C96": "H101 1.08, C95 1.35, C92 1.49"}, "loewdin_charges_e": {"Si53": -0.34, "H77": 0.21, "Mg81": 1.57, "C92": -0.27, "C93": -0.21, "C94": -0.16, "C95": -0.15, "C96": -0.11, "mean of all atoms": 0.03}, "gap_eV": {"r²SCAN+rVV10": 1.67, "HSE06-D3(BJ)": 2.06}, "dipole_e_Å": 0.43}, {"state": "the surface after the step", "is": "a minimum", "lengths_Å": {"Mg81–Si53": 2.55}, "stiff_vibrations_per_cm": [2039], "bonded_neighbours_Å": {"Si53": "Ge46 2.40, Ge45 2.41, Ge50 2.46, Mg81 2.55", "Mg81": "C84 2.30, C85 2.30, C83 2.30, C86 2.30, C82 2.30, Si53 2.55"}, "loewdin_charges_e": {"Si53": -0.36, "Mg81": 1.51, "mean of all atoms": 0.03}, "gap_eV": {"r²SCAN+rVV10": 1.68, "HSE06-D3(BJ)": 2.07}, "band_edges_from_the_vacuum_eV": {"r²SCAN+rVV10": {"highest_filled": -4.76, "lowest_empty": -3.08}, "HSE06-D3(BJ)": {"highest_filled": -4.98, "lowest_empty": -2.91}}, "dipole_e_Å": 0.21}, {"state": "the leaving gas", "is": "a molecule of C₅H₆", "lengths_Å": {"H77–C92": 1.1}, "bonded_neighbours_Å": {"H77": "C92 1.10", "C92": "H97 1.10, H77 1.10, C96 1.50, C93 1.50", "C93": "H98 1.08, C94 1.35, C92 1.50", "C94": "H99 1.08, C93 1.35, C95 1.46", "C95": "H100 1.08, C96 1.35, C94 1.46", "C96": "H101 1.08, C95 1.35, C92 1.50"}, "loewdin_charges_e": {"H77": 0.23, "C92": -0.28, "C93": -0.14, "C94": -0.14, "C95": -0.14, "C96": -0.14, "mean of all atoms": 0.04}, "homo_lumo_gap_eV": {"r²SCAN+rVV10": 4.15, "HSE06-D3(BJ)": 5.0}}]}, "structures": {"about": "Positions in Å of the reacting groups and the atoms that hold them, with the vacuum along +z. The slab is periodic in its plane, so two bonded atoms may be printed a cell apart. The minima and saddles are r²SCAN+rVV10's.", "the path's start": "Ge45 9.63 4.24 13.84; Ge46 12.35 6.99 13.94; Ge50 8.78 7.78 15.12; Si53 10.51 6.05 15.13; H77 10.83 5.64 16.53; Mg81 12.55 6.82 19.11; C82 10.32 7.43 19.17; C83 11.01 8.37 18.36; C84 11.94 9.06 19.18; C85 11.83 8.54 20.49; C86 10.82 7.54 20.49; H87 9.53 6.77 18.84; H88 10.84 8.55 17.31; H89 12.61 9.84 18.86; H90 12.40 8.86 21.35; H91 10.50 6.96 21.34; C92 13.08 4.67 18.40; C93 13.79 5.58 17.58; C94 14.71 6.29 18.40; C95 14.57 5.81 19.73; C96 13.56 4.81 19.73; H97 12.32 3.98 18.07; H98 13.66 5.71 16.51; H99 15.40 7.05 18.07; H100 15.13 6.14 20.58; H101 13.23 4.24 20.59", "the saddle": "Ge45 9.65 4.30 13.90; Ge46 12.30 6.97 13.98; Ge50 8.72 7.82 15.08; Si53 10.48 6.11 15.31; H77 11.10 4.92 16.50; Mg81 11.00 6.54 18.10; C82 9.35 7.93 18.98; C83 10.27 8.73 18.26; C84 11.52 8.69 18.93; C85 11.36 7.87 20.08; C86 10.03 7.41 20.11; H87 8.31 7.78 18.74; H88 10.05 9.32 17.37; H89 12.41 9.22 18.64; H90 12.13 7.64 20.80; H91 9.60 6.76 20.86; C92 11.81 3.82 17.07; C93 12.98 4.61 17.38; C94 12.83 5.10 18.67; C95 11.63 4.54 19.23; C96 11.04 3.72 18.28; H97 11.73 3.13 16.25; H98 13.76 4.86 16.69; H99 13.54 5.74 19.19; H100 11.29 4.68 20.25; H101 10.12 3.16 18.39", "the path's end": "Ge45 9.66 4.30 13.91; Ge46 12.28 6.96 13.95; Ge50 8.78 7.80 15.08; Si53 10.51 6.07 15.33; H77 10.45 3.26 16.74; Mg81 10.98 6.16 17.92; C82 9.40 7.47 19.04; C83 10.37 8.35 18.53; C84 11.61 8.06 19.16; C85 11.39 7.00 20.07; C86 10.02 6.62 19.99; H87 8.35 7.44 18.76; H88 10.21 9.11 17.78; H89 12.54 8.57 18.99; H90 12.13 6.56 20.73; H91 9.54 5.86 20.58; C92 11.26 2.96 17.41; C93 12.32 3.99 17.63; C94 12.48 4.17 18.97; C95 11.51 3.34 19.69; C96 10.79 2.64 18.79; H97 11.70 2.07 16.94; H98 12.95 4.40 16.85; H99 13.23 4.78 19.44; H100 11.41 3.32 20.77; H101 10.00 1.94 19.01"}, "run_times": ["search for the step's paths with the learned potential PET-MAD and D3(BJ) (101 atoms): 1,353 s on 16 vCPUs (Intel Xeon).", "first guesses at the step's saddles with the learned potential PET-MAD and D3(BJ) (101 atoms): 427 s on 16 vCPUs (AMD EPYC).", "searches for saddles and their ends with a learned potential, and not DFT, 3 runs (101 atoms): 19 to 107 s each on one shared H100.", "turning groups about their bonds, with no energies: 3 s on 4 vCPUs (AMD EPYC).", "relaxations with a learned potential, and not DFT, 2 runs (90 to 101 atoms): 33 to 36 s each on one shared H100.", "checks of the proposed structures with the learned potential PET-MAD and D3(BJ), 2 runs (101 atoms): 57 to 210 s each on 8 vCPUs (AMD EPYC).", "r²SCAN+rVV10 relaxation in our DFT code, with the learned potential PET-MAD choosing the steps, 10 runs (80 to 101 atoms): 56 to 473 s each on 16 vCPUs (AMD EPYC, Intel Xeon).", "r²SCAN+rVV10 single point in our DFT code, with a search for lower electronic states, 13 runs (80 to 101 atoms): 73 to 499 s each on 16 vCPUs (AMD EPYC, Intel Xeon).", "r²SCAN+rVV10 relaxation of a molecule in our DFT code, with the learned potential PET-MAD choosing the steps, 3 runs (11 to 21 atoms): 17 to 60 s each on 8 vCPUs (AMD EPYC, Intel Xeon).", "r²SCAN+rVV10 single point of a molecule in our DFT code, with a search for lower electronic states, 3 runs (11 to 21 atoms): 32 to 75 s each on 8 vCPUs (AMD EPYC, Intel Xeon).", "r²SCAN+rVV10 search for saddles and their ends in our DFT code, with the learned potential PET-MAD choosing the steps (101 atoms): 3,036 s on 16 vCPUs (Intel Xeon).", "search for the lowest product with the learned potential PET-MAD and D3(BJ) (101 atoms): 224 s on 16 vCPUs (Intel Xeon).", "rev-vdW-DF2 single point of a molecule in our DFT code, with a search for lower electronic states, 2 runs (11 to 21 atoms): 42 to 44 s each on 8 vCPUs (AMD EPYC, Intel Xeon).", "RPBE single point of a molecule in our DFT code, with a search for lower electronic states, 2 runs (11 to 21 atoms): 18 to 23 s each on 8 vCPUs (AMD EPYC, Intel Xeon).", "HSE06-D3(BJ) single point of a molecule in our DFT code, with a search for lower electronic states (21 atoms): 9 s on one H200.", "ωB97M-V single point of a molecule in our DFT code, with a search for lower electronic states (21 atoms): 17 s on one H200.", "HSE06-D3(BJ) single point of a molecule in our DFT code, with a search for lower electronic states (11 atoms): 53 s on 8 vCPUs (Intel Xeon).", "ωB97M-V single point of a molecule in our DFT code, with a search for lower electronic states (11 atoms): 158 s on 8 vCPUs (Intel Xeon).", "rev-vdW-DF2 single point in our DFT code, with a search for lower electronic states (80 atoms): 46 s on 16 vCPUs (AMD EPYC).", "RPBE single point in our DFT code, with a search for lower electronic states (80 atoms): 44 s on 16 vCPUs (AMD EPYC).", "HSE06-D3(BJ) single point in our DFT code, with a search for lower electronic states (80 atoms): 22 s on one H200.", "ωB97M-V single point in our DFT code, with a search for lower electronic states (80 atoms): 53 s on one H200.", "rev-vdW-DF2 single points on 4 structures in our DFT code, with a search for lower electronic states (101 atoms): 890 s on 16 vCPUs (Intel Xeon).", "RPBE single points on 4 structures in our DFT code, with a search for lower electronic states (101 atoms): 271 s on 16 vCPUs (AMD EPYC).", "HSE06-D3(BJ) single points on 4 structures in our DFT code, with a search for lower electronic states (101 atoms): 2,434 s on 16 vCPUs (AMD EPYC).", "ωB97M-V single points on 4 structures in our DFT code, with a search for lower electronic states (101 atoms): 13,352 s on 16 vCPUs (Intel Xeon).", "r²SCAN+rVV10 force constants by finite differences in our DFT code, 5 runs (80 to 101 atoms): 297 to 3,642 s each on 16 vCPUs (AMD EPYC, AMD EPYC 9755, Intel Xeon).", "r²SCAN+rVV10 force constants by finite differences in our DFT code, 2 runs (11 to 21 atoms): 420 to 493 s each on 8 vCPUs (AMD EPYC, Intel Xeon)."]}